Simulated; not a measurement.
{"subject": "Segregation of Ti in place of Al to the Σ7 (321)[-111] symmetric tilt boundary of NiAl (CsCl type)", "series": ["Guests in place of Al at the Σ7 (321)[-111] symmetric tilt boundary of NiAl (CsCl type), in which the guest changes", "Ti in place of Al at the grain boundaries of NiAl (CsCl type), in which the boundary changes"], "method": "Plane-wave PAW r²SCAN, at a cutoff of 480 eV, with no spin–orbit coupling, zero-point energy or entropy. The periodic cell has 204 sites and one guest for every 0.92 nm² of the boundary, 9.1 Å from its images. Its size is fixed, and its second boundary, whose atoms are held, is 13.2 Å away. The learned potential PET-MAD proposed forms at the boundary from 57 starts. r²SCAN relaxed 7 of those forms, mostly the likeliest to be lowest. The perfect crystal, in a cell of 128 sites, was searched likewise. Throughout, the perfect crystal included, the guest replaces one Al atom. It may prefer another sort of site, which isn't compared here. A guest beside a vacancy wasn't tried, and a large one may lie lower there. Relaxations ran to 0.015 eV/Å, looser than the program's default, on 4 k-points with a Gaussian smearing of 0.25 eV. Each energy is a single point on 24 k-points, at a smearing of 0.15 eV, with a search for lower electronic states, extrapolated to no smearing. In those the program solves a few k-points and interpolates to the rest, which isn't its default, and the search's trials take a coarser mesh. The other cells' meshes are about as dense. The other methods are such single points on r²SCAN's lowest structures, scaled to their own volume of NiAl: PBEsol (360 eV, lengths × 0.9993) and RPBE (360 eV, lengths × 1.0186). Neighbours are an element's atoms up to 1.25 times as far as its nearest. A Bader charge is left out where the program warned that the basins are ill-defined. A segregation energy is a form's energy less that of the guest's lowest form in the perfect crystal, so a negative one means that the boundary binds it. Whether the guest would dissolve or precipitate isn't tested.", "known_errors": "In our tests on 6 cases in conducting compounds, twice the area moved the lowest segregation energy by 0.03 eV on average (3% of the mean size, and at most 0.05 eV), and the change in the work of separation by 0.02 eV on average (2% of the mean size, and at most 0.03 eV). Harder searches on other potentials found a form over 0.05 eV lower, in the bulk or at the boundary, in 1 of 20 random cases, and on the faces in 1 of 20. The wider cells were of NiAl, RuAl and TiN, the searches were in those, ZrN and TaN, and neither had a silicide or an antisite.", "lab_check": "Too few measurements could be compared to pass or fail our segregation energies in conducting compounds. Against the only one, a loosely measured free energy in NiAl, r²SCAN bound the guest too strongly, by 438% of the measured size.", "clean_boundary": {"method": "r²SCAN", "crystal": "CsCl type", "sigma": 7, "disorientation_deg": 38.21, "energy_J_m2": 1.101, "excess_volume_A": 0.23, "work_of_separation_J_m2": 3.0, "roomiest_hole_radius_A": 1.91, "roomiest_hole_radius_in_the_bulk_A": 1.6, "repeat_in_coincidence_cells": 1, "found_by": "A search of 787 trials on interatomic potentials, ranked by the learned PET-MAD, varied the grains' slide, the boundary's number of atoms and its repeat, at the crystal's composition. r²SCAN relaxed the lowest candidates, and this is the lowest of those that ended soundly, or the simplest that ties with it."}, "in_the_perfect_crystal": [{"form": "in place of Al", "r²SCAN": {"site_without_the_guest": {"neighbours": "8 Ni at a mean 2.48 Å and 6 Al at a mean 2.86 Å", "Voronoi_volume_A3": 11.7}, "guest_to_neighbours_A": {"Ni": [2.49, 2.49, 2.49, 2.49, 2.49, 2.49, 2.49, 2.49], "Al": [2.88, 2.88, 2.88, 2.88, 2.88, 2.88]}, "guest_Voronoi_volume_A3": 11.9, "largest_move_of_the_host_A": 0.02, "guest_Bader_charge_e": 1.41}}], "at_the_boundary": [{"form": "in place of Al, 1.8 Å from the plane (the roomiest site)", "such_places_per_nm2": 3.26, "r²SCAN": {"site_without_the_guest": {"neighbours": "7 Ni at a mean 2.55 Å and 7 Al at a mean 2.99 Å", "Voronoi_volume_A3": 13.5}, "guest_to_neighbours_A": {"Ni": [2.44, 2.46, 2.53, 2.57, 2.59, 2.73, 2.79, 2.94], "Al": [2.73, 2.81, 2.92, 3.02, 3.04, 3.18, 3.24]}, "guest_Voronoi_volume_A3": 13.7, "largest_move_of_the_host_A": 0.2, "guest_Bader_charge_e": 1.41, "segregation_energy_eV": -0.35}}, {"form": "in place of Al, 1.1 Å from the plane", "such_places_per_nm2": 3.26, "r²SCAN": {"site_without_the_guest": {"neighbours": "8 Ni at a mean 2.52 Å and 6 Al at a mean 3.00 Å", "Voronoi_volume_A3": 12.7}, "guest_to_neighbours_A": {"Ni": [2.48, 2.5, 2.51, 2.53, 2.66, 2.67, 2.73, 2.99], "Al": [2.81, 2.84, 2.99, 3.01, 3.19, 3.2]}, "guest_Voronoi_volume_A3": 14.0, "largest_move_of_the_host_A": 0.65, "segregation_energy_eV": -0.29}}, {"form": "in place of Al, 0.5 Å from the plane", "such_places_per_nm2": 3.26, "r²SCAN": {"site_without_the_guest": {"neighbours": "7 Ni at a mean 2.47 Å and 6 Al at a mean 2.85 Å", "Voronoi_volume_A3": 12.1}, "guest_to_neighbours_A": {"Ni": [2.42, 2.43, 2.46, 2.47, 2.53, 2.54, 2.57], "Al": [2.65, 2.86, 2.88, 2.9, 2.91, 3.0]}, "guest_Voronoi_volume_A3": 12.4, "largest_move_of_the_host_A": 0.09, "guest_Bader_charge_e": 1.34, "segregation_energy_eV": -0.12}}, {"form": "in place of Al, 2.8 Å from the plane", "such_places_per_nm2": 3.26, "r²SCAN": {"site_without_the_guest": {"neighbours": "8 Ni at a mean 2.50 Å and 6 Al at a mean 2.87 Å", "Voronoi_volume_A3": 12.0}, "guest_to_neighbours_A": {"Ni": [2.42, 2.45, 2.48, 2.49, 2.51, 2.55, 2.6, 2.65], "Al": [2.82, 2.83, 2.84, 2.86, 2.93, 3.07]}, "guest_Voronoi_volume_A3": 12.3, "largest_move_of_the_host_A": 0.13, "guest_Bader_charge_e": 1.41, "segregation_energy_eV": -0.07}}, {"form": "in place of Al, 3.6 Å from the plane", "such_places_per_nm2": 3.26, "r²SCAN": {"site_without_the_guest": {"neighbours": "8 Ni at a mean 2.47 Å and 6 Al at a mean 2.88 Å", "Voronoi_volume_A3": 11.7}, "guest_to_neighbours_A": {"Ni": [2.4, 2.45, 2.46, 2.49, 2.5, 2.51, 2.51, 2.51], "Al": [2.83, 2.84, 2.9, 2.91, 2.91, 3.01]}, "guest_Voronoi_volume_A3": 11.8, "largest_move_of_the_host_A": 0.05, "guest_Bader_charge_e": 1.4, "segregation_energy_eV": -0.04}}, {"form": "in place of Al, 2.8 Å from the plane", "such_places_per_nm2": 3.26, "r²SCAN": {"site_without_the_guest": {"neighbours": "8 Ni at a mean 2.48 Å and 6 Al at a mean 2.86 Å", "Voronoi_volume_A3": 11.7}, "guest_to_neighbours_A": {"Ni": [2.4, 2.47, 2.47, 2.48, 2.5, 2.51, 2.52, 2.53], "Al": [2.78, 2.85, 2.88, 2.89, 2.91, 2.94]}, "guest_Voronoi_volume_A3": 11.8, "largest_move_of_the_host_A": 0.5, "guest_Bader_charge_e": 1.4, "segregation_energy_eV": -0.02}}, {"form": "in place of Al, 1.5 Å from the plane (the tightest site)", "such_places_per_nm2": 3.26, "r²SCAN": {"site_without_the_guest": {"neighbours": "7 Ni at a mean 2.41 Å and 5 Al at a mean 2.74 Å", "Voronoi_volume_A3": 11.3}, "guest_to_neighbours_A": {"Ni": [2.31, 2.39, 2.44, 2.45, 2.51, 2.51, 2.53], "Al": [2.65, 2.75, 2.79, 2.9, 2.95]}, "guest_Voronoi_volume_A3": 12.2, "largest_move_of_the_host_A": 0.73, "guest_Bader_charge_e": 1.33, "segregation_energy_eV": 0.35}}], "lowest_form": {"segregation_energy_eV": {"r²SCAN": -0.35, "PBEsol": -0.28, "RPBE": -0.28}, "agreement": "The methods agree on the sign. In r²SCAN, PBEsol and RPBE the boundary binds the guest. They span 0.07 eV, or 20% of the largest."}, "cohesion": {"method": "The cell is parted at the weakest cut that was found for the clean boundary (others may be as weak) by 13 Å of vacuum, with a dipole correction, and relaxed. The change in the work of separation is the guest's energy on the faces less that in its lowest form at the boundary (Rice and Wang's measure), so a positive one strengthens it and a negative one embrittles it. This is ideal brittle parting, with no plasticity, and it matters only as far as the guest gathers there. r²SCAN relaxed 4 of the potential's forms on the faces.", "lab_check": "Too few measurements could be compared to pass or fail our changes to cohesion in conducting compounds. r²SCAN had the right sign for 0 of 2 guests that mechanical tests find to strengthen NiAl's boundaries, or for 2 of 2 with the guest left where the cut finds it. No other compound was checked.", "with_the_guest_in_its_lowest_form_on_or_just_under_either_face": {"form": "in place of Al, 2.2 Å beneath the outermost plane of a face that ends in Al and Ni", "r²SCAN": {"site_without_the_guest": {"neighbours": "8 Ni at a mean 2.45 Å and 6 Al at a mean 2.88 Å", "Voronoi_volume_A3": 11.4}, "guest_to_neighbours_A": {"Ni": [2.26, 2.39, 2.48, 2.52, 2.52, 2.52, 2.52, 2.52], "Al": [2.83, 2.89, 2.89, 2.91, 2.91, 2.91]}, "guest_Voronoi_volume_A3": 11.6, "largest_move_of_the_host_A": 0.11, "guest_Bader_charge_e": 1.4, "change_in_work_function_eV": -0.06, "segregation_energy_eV": -0.24}, "change_in_work_of_separation_eV_per_guest": {"r²SCAN": 0.12, "PBEsol": 0.06, "RPBE": 0.07}, "at_this_coverage": {"r²SCAN": {"J_m2": 0.02, "percent_of_the_clean_work": 0.7}}, "agreement": "The methods agree on the sign. In r²SCAN, PBEsol and RPBE it raises the work of separation of the boundary. They span 0.06 eV, or 50% of the largest."}, "with_the_guest_left_where_that_cut_finds_it": {"form": "in place of Al, 1.2 Å beneath the outermost plane of a face that ends in Al and Ni, though open to the vacuum", "r²SCAN": {"site_without_the_guest": {"neighbours": "7 Ni at a mean 2.49 Å and 5 Al at a mean 2.89 Å"}, "guest_to_neighbours_A": {"Ni": [2.4, 2.45, 2.46, 2.52, 2.58, 2.58, 2.61], "Al": [2.8, 2.83, 2.96, 2.96, 3.04]}, "largest_move_of_the_host_A": 0.08, "guest_Bader_charge_e": 1.38, "change_in_work_function_eV": 0.04, "segregation_energy_eV": -0.05}, "change_in_work_of_separation_eV_per_guest": {"r²SCAN": 0.3, "PBEsol": 0.27, "RPBE": 0.27}, "at_this_coverage": {"r²SCAN": {"J_m2": 0.05, "percent_of_the_clean_work": 1.7}}, "agreement": "The methods agree on the sign. In r²SCAN, PBEsol and RPBE it raises the work of this parting, which isn't the easiest. They span 0.03 eV, or 10% of the largest."}}, "structure": {"about": "The lowest form at the boundary, relaxed in r²SCAN, in Å, from the guest outwards. The boundary is normal to z.", "cell": [[8.267, -6.186, 0.0], [6.614, 6.186, 0.0], [0.0, 0.0, 26.488]], "atoms": "Ti 0.00 0.00 0.00; Ni -2.42 0.05 0.29; Ni -0.95 2.26 0.17; Ni -0.90 -2.01 1.24; Ni 0.69 -2.19 -1.15; Ni 2.54 0.08 0.51; Al 1.55 2.24 0.15; Ni 0.57 1.80 -1.97; Ni -0.88 -0.43 -2.62; Al 1.56 -2.00 1.21; Al -1.77 -2.06 -1.08; Ni 0.81 -0.32 2.81; Al 1.53 -0.39 -2.57; Al 0.01 2.00 2.29; Al -1.84 1.73 -1.93; Al -1.67 -0.26 2.76; Al 3.17 -2.03 -1.06; Ni -2.48 2.04 2.29; Ni 2.48 2.05 2.30; Al -0.13 -4.00 0.16; Al 3.11 1.72 -1.93; Al -3.44 2.20 0.15; Al -3.42 -1.94 1.19; Al -0.12 4.13 -1.09; Al -3.41 -0.39 -2.60; Al -0.16 -2.62 -3.42; Al 3.29 -0.28 2.84; Al -0.18 1.35 -4.21; Ni 0.77 4.23 1.23; Ni -0.71 -2.44 3.75; Ni 4.02 2.25 0.16; Ni 2.37 -3.96 0.15; Ni 4.08 -1.98 1.25; Al -1.77 4.25 1.21; Ni -0.84 1.46 4.46; Ni 0.83 -4.17 2.30; Ni 2.33 -2.59 -3.37; Al 1.72 -2.48 3.83; Ni 4.06 -0.43 -2.67; Ni -4.24 -2.15 -1.17; Al 4.91 -0.02 -0.17; Ni 2.29 1.33 -4.17; Ni -2.60 4.04 -1.15; Ni -1.08 -4.41 -1.97; Al 1.64 1.48 4.48; Ni -2.64 -2.59 -3.38; Al -5.01 -0.02 -0.18; Ni -0.98 3.60 -3.39; Ni 0.70 -0.87 -4.95; Ni -4.16 -0.30 2.90; Al -1.66 -4.22 2.30; Al 1.45 -4.47 -1.94; Ni -2.68 1.34 -4.17; Ni -4.39 1.80 -1.98; Al 1.50 3.56 -3.43; Al 0.04 -0.69 5.22; Al -1.79 -0.85 -4.92; Ni 0.94 3.75 3.75; Al -1.59 3.72 3.82; Al -3.23 -2.47 3.81; Al -3.31 1.48 4.48; Ni -2.42 -0.69 5.20; Al -4.96 1.99 2.30; Ni 2.52 -0.70 5.21; Al 3.17 -0.86 -4.93; Al -3.46 3.56 -3.42; Ni 4.25 -2.44 3.76; Ni 4.11 1.45 4.47; Ni 0.63 -4.84 -4.17; Ni -5.85 -0.43 -2.67; Ni 5.76 -0.31 2.91; Al -0.01 -4.71 4.49; Al 4.78 1.35 -4.22; Ni 0.67 3.11 -5.71; Ni -0.99 -3.07 -5.71; Ni -4.26 -0.87 -4.96; Ni -0.98 0.91 -6.49; Al 1.49 -3.08 -5.71; Al 1.50 0.91 -6.47; Al -1.81 3.10 -5.71; Ni 0.84 -2.91 6.05; Al -5.14 1.35 -4.22; Al 0.03 3.27 6.00; Al -1.62 -2.92 6.00; Ni 0.84 1.06 6.75; Al 6.50 -0.40 -2.61; Al -1.64 1.06 6.77; Al -6.64 -0.27 2.79; Al 3.15 3.10 -5.71; Al -4.92 -0.70 5.24; Al -0.14 5.33 -4.94; Al 5.00 -0.70 5.25; Ni 2.50 3.27 6.04; Ni -2.47 3.28 6.05; Al -0.16 -1.30 -7.24; Al -3.46 0.91 -6.47; Ni -7.39 0.04 0.33; Ni -5.80 1.45 4.46; Al 3.33 -2.92 6.01; Ni 5.66 -0.88 -4.96; Ni 3.97 -3.07 -5.71; Ni -0.77 5.48 5.22; Al 3.32 1.06 6.78; Ni -0.81 -1.15 7.53; Ni 3.98 0.91 -6.49; Ni 2.33 -1.31 -7.20; Ni -2.63 -1.31 -7.20; Al 1.67 -1.13 7.55; Ni -4.12 1.06 6.75; Al -3.28 -1.13 7.54; Al -0.15 -5.28 -6.48; Al -0.18 2.66 -8.01; Al 1.67 -5.13 6.78; Ni 4.15 -1.15 7.55; Ni -0.98 4.88 -7.20; Ni 2.29 2.66 -8.04; Al 4.80 -1.30 -7.25; Ni 0.64 -3.53 -8.04; Ni -0.84 2.85 8.29; Ni 0.72 0.52 -8.79; Ni -5.94 0.91 -6.49; Ni -2.67 2.66 -8.04; Al 1.65 2.83 8.32; Al -1.83 -3.53 -8.01; Al -1.78 0.48 -8.77; Ni 5.80 1.06 6.76; Al -5.12 -1.30 -7.25; Al 0.00 -3.35 8.32; Al 0.04 0.62 9.03; Al -1.63 5.05 7.55; Ni -2.49 -3.34 8.29; Ni 2.47 -3.34 8.30; Al 3.13 -3.53 -8.01; Al 3.18 0.48 -8.77; Al -3.31 2.83 8.32; Ni -2.42 0.63 9.08; Ni 2.54 0.63 9.09; Ni -5.77 -1.15 7.54; Al 1.45 -1.76 -9.43; Ni -1.07 -1.80 -9.49; Ni -4.24 0.52 -8.79; Ni 0.84 -1.62 9.88; Al -1.64 -1.58 9.83; Al -3.51 -1.76 -9.43; Al -4.92 0.63 9.03; Al 5.00 0.63 9.03; Ni 3.88 -1.80 -9.50; Ni 0.58 4.39 -9.49; Ni 5.68 0.52 -8.79; Al 3.32 -1.58 9.83; Al -1.86 4.43 -9.43; Ni -0.94 2.27 -10.37; Ni 0.88 -5.55 9.08; Ni -4.12 -1.62 9.87; Al 1.54 2.22 -10.48; Al 0.02 4.60 9.83; Ni 0.76 2.41 10.59; Al -0.13 -0.04 -10.94; Al -1.68 2.37 10.65; Al -6.74 0.48 -8.77; Ni -2.46 4.57 9.88; Ni 2.34 -0.08 -10.95; Al -0.11 -3.96 -10.48; Al -3.42 2.22 -10.48; Ni -2.62 -0.08 -10.95; Ni -0.89 -3.78 10.60; Ni -0.71 0.20 11.28; Ni 2.37 -3.92 -10.37; Ni 4.02 2.27 -10.37; Al 3.28 2.37 10.65; Al 1.63 -3.81 10.65; Al 1.71 0.25 11.31; Ni -4.20 2.40 10.60; Al -3.25 0.25 11.31; Al 4.83 -0.04 -10.94; Ni 4.25 0.20 11.28; Al -5.09 -0.04 -10.94; Ni -0.91 -2.23 -12.02; Al -0.03 -2.15 12.17; Al 1.62 -2.26 -12.05; Ni 2.45 -2.05 12.10; Ni -2.51 -2.05 12.09; Ni -5.67 0.20 11.28; Ni 0.74 3.96 -12.02; Al -3.34 -2.26 -12.05; Al -1.69 3.93 -12.05; Ni -0.86 4.14 12.09; Ni 4.05 -2.23 -12.02; Al 1.63 4.04 12.16; Ni 0.81 -0.27 -13.08; Al 6.67 0.25 11.31; Ni 7.30 -0.08 -10.95; Al -1.67 -0.22 -13.09; Al -0.10 2.00 13.10; Ni 2.29 1.94 -12.94; Al 4.94 -2.15 12.17; Ni -2.67 1.94 -12.94; Al 3.29 -0.22 -13.09; Ni 0.64 -4.25 -12.94; Ni -4.15 -0.27 -13.08; Al -1.76 -4.18 13.10; Al -5.06 2.00 13.10; Ni 5.77 -0.27 -13.08; Al -6.63 -0.22 -13.09"}, "run_times": ["relaxations with the learned potential PET-MAD, which propose the guest's sites, 3 runs (128 to 204 atoms): 47 to 353 s each on 16 vCPUs (AMD EPYC).", "r²SCAN relaxation, 2 runs (128 atoms): 86 to 269 s each on 8 vCPUs (AMD EPYC).", "r²SCAN single point, with a search for lower electronic states, in the DFT code, 3 runs (128 to 204 atoms): 30 to 73 s each on one H200.", "r²SCAN single point, with a search for lower electronic states, in the DFT code, 3 runs (128 to 204 atoms): 33 to 101 s each on one H100.", "PBEsol stresses of the perfect crystal, for its lattice, in the DFT code (2 atoms): 5 s on 16 vCPUs (AMD EPYC).", "PBEsol single point, with a search for lower electronic states, in the DFT code, 4 runs (128 to 204 atoms): 19 to 36 s each on one H100.", "PBEsol single point, with a search for lower electronic states, in the DFT code (128 atoms): 56 s on 16 vCPUs (AMD EPYC).", "RPBE stresses of the perfect crystal, for its lattice, in the DFT code (2 atoms): 7 s on 16 vCPUs (AMD EPYC).", "RPBE single point, with a search for lower electronic states, in the DFT code, 3 runs (128 to 204 atoms): 23 to 34 s each on one H200.", "RPBE single point, with a search for lower electronic states, in the DFT code (128 atoms): 88 s on 16 vCPUs (AMD EPYC).", "r²SCAN relaxation, 2 runs (204 atoms): 14 s each on one H200.", "r²SCAN relaxation, 11 runs (204 atoms): 102 to 714 s each on 16 vCPUs (AMD EPYC, Intel Xeon).", "r²SCAN single point, with a search for lower electronic states, in the DFT code, 7 runs (204 atoms): 830 to 2,581 s each on 16 vCPUs (AMD EPYC, Intel Xeon).", "PBEsol single point, with a search for lower electronic states, in the DFT code, 2 runs (204 atoms): 28 s each on one H200.", "RPBE single point, with a search for lower electronic states, in the DFT code, 3 runs (204 atoms): 26 to 42 s each on one H100.", "r²SCAN relaxation, 5 runs (204 atoms): 14 to 16 s each on one H100."]}